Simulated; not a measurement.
{"formula": "CaSiN2", "space_group": "Pna2_1", "property": "effective masses", "method": {"name": "r²SCAN without spin–orbit coupling or phonons, as the bare bands' conductivity masses, averaged over each edge's carriers at 300 K", "program": "The DFT code and BoltzTraP2 26.3.1", "known_error": "In our tests against HSE06 with spin–orbit coupling, r²SCAN's mean masses were 8% off for the electrons of 12 semiconductors and 13% off for the holes of nine, which were mostly too light."}, "notes": ["A carrier's mass is the harmonic mean over directions.", "The distance to the next band is the least at one k-point, among the states within 0.1 eV of the edge.", "Coordinates of k are in the reciprocal axes of the conventional cell.", "The remaining notes are on the crystal's structure and ground state.", "The gap in r²SCAN is typically 20 to 30% too narrow, by our tests."], "structure": {"cell": {"a": 5.264, "b": 7.29, "c": 5.165}, "sites": [["Ca", "4a", 0.0649, 0.1212, 0], ["Si", "4a", 0.0567, 0.6256, 0.028], ["N", "4a", 0.0138, 0.5728, 0.3553], ["N", "4a", 0.1233, 0.1776, 0.4657]], "relaxed_in": "r²SCAN", "starting_structure": "a guess, made by putting other elements into a known structure and scaling its cell"}, "values": {"electron_mass_mₑ": 2.3, "electron_masses_by_direction_mₑ": {"along a": 1.4, "along c": 2.6, "along b": 6.2}, "electron_density_of_states_mass_mₑ": 6.0, "effective_density_of_conduction_states_at_300_K_per_cm3": 3.7e+20, "conduction_bottom_at": "near k = (0.2, 0.25, 0)", "distance_to_the_next_conduction_band_eV": 0.0, "hole_mass_mₑ": 1.7, "hole_masses_by_direction_mₑ": {"along c": 1.1, "along a": 2.0, "along b": 2.8}, "hole_density_of_states_mass_mₑ": 1.8, "effective_density_of_valence_states_at_300_K_per_cm3": 6e+19, "valence_top_at": "Γ", "distance_to_the_next_valence_band_eV": 0.32}, "ground_state": {"method": "r²SCAN", "program": "dft", "energy_above_hull_meV_per_atom": 21, "magnetic_order": "none"}, "notes_on_the_results": {"notes": ["The remaining notes are on the crystal's structure and ground state.", "The crystal lies 21 meV per atom above another structure of this formula, one from our own calculations in space group P2_12_12_1.", "Another structure of this formula, a measured one (COD 4311197) in space group Pbca, lies 6 meV per atom below the crystal."]}, "run_times": {"this_property": ["r²SCAN single point with band energies, 2 runs (16 atoms, 54 k-points): 9 s (bands at 1 k-point) and 17 s (bands at 60 k-points) on 4 vCPUs (AMD EPYC).", "r²SCAN single point with band energies, 5 runs (16 atoms, 54 k-points): from 9 s (bands at 71 k-points) to 19 s (bands at 320 k-points) on 16 vCPUs (AMD EPYC), summing to 74 s.", "BoltzTraP2, band interpolation and Boltzmann transport (16 atoms, 6 bands, 624 irreducible k-points): 27 s on 4 vCPUs (AMD EPYC).", "Together these used 23 vCPU-minutes."]}}